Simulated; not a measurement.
{"series": "On β-ZrF₄(100), a compound of Si hands one Cl to one Zr atom, and leaves with one of the surface's halogen atoms", "what_changes": "the ligands that stay", "about": "These values are gathered from the members' own records, and the series may have further members that aren't given here. A pair of members is compared in the methods that have both. The methods disagree on it if two put it in opposite orders, each by more than any stated margin, and it's otherwise too close to tell if one is within that margin. Signs are counted likewise. A percentage is null where the mean size is within the margin. Agreement between methods doesn't show that they're right.", "quantities": [{"quantity": "the barrier from the lowest earlier minimum on the surface to the saddle, in eV", "methods_and_checks": ["A model of a step in thermal atomic layer etching. Materials and reagents are varied systematically, so this pair needn't be a known or workable etch. A star marks what is bound to the surface. Each gas is the one written molecule, though some would condense or form dimers, as those of Al and Ga do strongly. Plane-wave PAW DFT on slabs in the DFT code, with no zero-point terms. A learned potential proposed the structures, r²SCAN+rVV10 converged them, and any other method is a single point on those. This sort missed our check against the temperatures at which chlorosilanes begin to exchange Cl for F on fluoride powders, which tests only an order. Over 14 cases, the path's highest point over the free reagent in r²SCAN+rVV10 put 16 of 22 like pairs (73%) in the measured order, where the mark was 75% and chance gives 50%. No other reagent or sort of surface was tested. Si(CH₃)₄, which doesn't react, lay above SiCl₄ on 5 of the 5 fluorides that have both values, where the mark was 5 of 6. No single step's measured barrier was found. RPBE has no dispersion term, so can put a state that dispersion binds, as it does a large adsorbed molecule, far too high. The methods' agreement is therefore also counted without it. A search with twice the effort and another seed led DFT to a highest saddle or a product over 0.1 eV lower in 8 of 28 repeated cases (by up to 1.19 eV), and to another sort of outcome in 3. On bare oxides alone, it found a lower one in 4 of 7. "], "members": [{"member": "SiCl(CH₃)₃", "note": "F* + SiCl(CH₃)₃ → Cl* + SiF(CH₃)₃. Si goes to a terminal F of the same Zr atom. Its own record lists a doubt.", "r²SCAN+rVV10": 1.0, "HSE06-D3(BJ)": 1.03, "rev-vdW-DF2": 0.94, "RPBE": 0.9, "ωB97M-V": 1.02}, {"member": "SiCl₂(CH₃)₂", "note": "F* + SiCl₂(CH₃)₂ → Cl* + SiFCl(CH₃)₂. Si goes to a terminal F that isn't bonded to that Zr atom. Its own record lists a doubt.", "r²SCAN+rVV10": 0.94, "HSE06-D3(BJ)": 0.98, "rev-vdW-DF2": 0.95, "RPBE": 1.16, "ωB97M-V": 0.95}, {"member": "SiCl₃(CH₃)", "note": "F* + SiCl₃(CH₃) → Cl* + SiFCl₂(CH₃). Si goes to a terminal F of the same Zr atom.", "r²SCAN+rVV10": 0.87, "HSE06-D3(BJ)": 0.88, "rev-vdW-DF2": 0.82, "RPBE": 0.83, "ωB97M-V": 0.9}, {"member": "SiCl₄", "note": "F* + SiCl₄ → Cl* + SiFCl₃. Si goes to a terminal F that isn't bonded to that Zr atom. Its own record lists a doubt.", "r²SCAN+rVV10": 0.84, "HSE06-D3(BJ)": 0.88, "rev-vdW-DF2": 0.9, "RPBE": 1.17, "ωB97M-V": 0.86}, {"member": "SiFCl₃", "note": "F* + SiFCl₃ → Cl* + SiF₂Cl₂. Si goes to a terminal F that isn't bonded to that Zr atom. Its own record lists a doubt.", "r²SCAN+rVV10": 0.91, "HSE06-D3(BJ)": 0.95, "rev-vdW-DF2": 0.97, "RPBE": 1.29, "ωB97M-V": 0.93}, {"member": "SiHCl(CH₃)₂", "note": "F* + SiHCl(CH₃)₂ → Cl* + SiHF(CH₃)₂. Si goes to a terminal F of the same Zr atom.", "r²SCAN+rVV10": 0.87, "HSE06-D3(BJ)": 0.88, "rev-vdW-DF2": 0.82, "RPBE": 0.79, "ωB97M-V": 0.9}], "agreement": {"margin": 0.03, "all methods but RPBE": {"on_each_member's_sign": {"agree": 6, "disagree": 0}, "on_each_pair's_order": {"agree": 7, "disagree": 2, "too_close_to_tell": 6}}, "all methods": {"on_each_member's_sign": {"agree": 6, "disagree": 0}, "on_each_pair's_order": {"agree": 5, "disagree": 5, "too_close_to_tell": 5}}, "HSE06-D3(BJ) against r²SCAN+rVV10": {"on_each_member's_sign": {"agree": 6, "disagree": 0}, "on_each_pair's_order": {"agree": 11, "disagree": 0, "too_close_to_tell": 4}, "mean_difference": 0.0283, "mean_absolute_difference_as_percent_of_the_mean_size": 3.1, "mean_absolute_difference_in_changes_between_members_as_percent_of_their_mean_size": 23.8}, "rev-vdW-DF2 against r²SCAN+rVV10": {"on_each_member's_sign": {"agree": 6, "disagree": 0}, "on_each_pair's_order": {"agree": 9, "disagree": 0, "too_close_to_tell": 6}, "mean_difference": -0.005, "mean_absolute_difference_as_percent_of_the_mean_size": 5.3, "mean_absolute_difference_in_changes_between_members_as_percent_of_their_mean_size": 94.3}, "ωB97M-V against r²SCAN+rVV10": {"on_each_member's_sign": {"agree": 6, "disagree": 0}, "on_each_pair's_order": {"agree": 9, "disagree": 0, "too_close_to_tell": 6}, "mean_difference": 0.0217, "mean_absolute_difference_as_percent_of_the_mean_size": 2.4, "mean_absolute_difference_in_changes_between_members_as_percent_of_their_mean_size": 12.4}, "RPBE against r²SCAN+rVV10": {"on_each_member's_sign": {"agree": 6, "disagree": 0}, "on_each_pair's_order": {"agree": 7, "disagree": 3, "too_close_to_tell": 5}, "mean_difference": 0.118, "mean_absolute_difference_as_percent_of_the_mean_size": 21.2, "mean_absolute_difference_in_changes_between_members_as_percent_of_their_mean_size": 370.5}}}, {"quantity": "the largest rise on the whole way from the reactants to the products, any desorption included, in eV", "methods_and_checks": ["A model of a step in thermal atomic layer etching. Materials and reagents are varied systematically, so this pair needn't be a known or workable etch. A star marks what is bound to the surface. Each gas is the one written molecule, though some would condense or form dimers, as those of Al and Ga do strongly. Plane-wave PAW DFT on slabs in the DFT code, with no zero-point terms. A learned potential proposed the structures, r²SCAN+rVV10 converged them, and any other method is a single point on those. This sort missed our check against the temperatures at which chlorosilanes begin to exchange Cl for F on fluoride powders, which tests only an order. Over 14 cases, the path's highest point over the free reagent in r²SCAN+rVV10 put 16 of 22 like pairs (73%) in the measured order, where the mark was 75% and chance gives 50%. No other reagent or sort of surface was tested. Si(CH₃)₄, which doesn't react, lay above SiCl₄ on 5 of the 5 fluorides that have both values, where the mark was 5 of 6. No single step's measured barrier was found. RPBE has no dispersion term, so can put a state that dispersion binds, as it does a large adsorbed molecule, far too high. The methods' agreement is therefore also counted without it. A search with twice the effort and another seed led DFT to a highest saddle or a product over 0.1 eV lower in 8 of 28 repeated cases (by up to 1.19 eV), and to another sort of outcome in 3. On bare oxides alone, it found a lower one in 4 of 7. "], "members": [{"member": "SiCl(CH₃)₃", "note": "F* + SiCl(CH₃)₃ → Cl* + SiF(CH₃)₃. Si goes to a terminal F of the same Zr atom. In r²SCAN+rVV10 it is the leaving molecule's desorption (with any later settling of the surface), after the exchange, from the most strongly bound state that a separate search found, into which no path was calculated. Along the path alone it's 1.00 eV. Its own record lists a doubt.", "r²SCAN+rVV10": 1.21, "HSE06-D3(BJ)": 1.18, "rev-vdW-DF2": 0.98, "RPBE": 1.18, "ωB97M-V": 1.26}, {"member": "SiCl₂(CH₃)₂", "note": "F* + SiCl₂(CH₃)₂ → Cl* + SiFCl(CH₃)₂. Si goes to a terminal F that isn't bonded to that Zr atom. Its path ends far above the lowest product."}, {"member": "SiCl₃(CH₃)", "note": "F* + SiCl₃(CH₃) → Cl* + SiFCl₂(CH₃). Si goes to a terminal F of the same Zr atom.", "r²SCAN+rVV10": 0.87, "HSE06-D3(BJ)": 0.88, "rev-vdW-DF2": 0.82, "RPBE": 1.38, "ωB97M-V": 0.9}, {"member": "SiCl₄", "note": "F* + SiCl₄ → Cl* + SiFCl₃. Si goes to a terminal F that isn't bonded to that Zr atom. Its own record lists a doubt.", "r²SCAN+rVV10": 0.84, "HSE06-D3(BJ)": 0.88, "rev-vdW-DF2": 0.9, "RPBE": 1.84, "ωB97M-V": 0.86}, {"member": "SiFCl₃", "note": "F* + SiFCl₃ → Cl* + SiF₂Cl₂. Si goes to a terminal F that isn't bonded to that Zr atom. Its own record lists a doubt.", "r²SCAN+rVV10": 0.91, "HSE06-D3(BJ)": 0.95, "rev-vdW-DF2": 0.97, "RPBE": 1.71, "ωB97M-V": 0.93}, {"member": "SiHCl(CH₃)₂", "note": "F* + SiHCl(CH₃)₂ → Cl* + SiHF(CH₃)₂. Si goes to a terminal F of the same Zr atom. In r²SCAN+rVV10 it is the leaving molecule's desorption (with any later settling of the surface), after the exchange, from the most strongly bound state that a separate search found, into which no path was calculated. Along the path alone it's 0.87 eV.", "r²SCAN+rVV10": 1.13, "HSE06-D3(BJ)": 1.07, "rev-vdW-DF2": 0.91, "RPBE": 1.1, "ωB97M-V": 1.17}], "agreement": {"margin": 0.03, "all methods but RPBE": {"on_each_member's_sign": {"agree": 5, "disagree": 0}, "on_each_pair's_order": {"agree": 5, "disagree": 2, "too_close_to_tell": 3}}, "all methods": {"on_each_member's_sign": {"agree": 5, "disagree": 0}, "on_each_pair's_order": {"agree": 1, "disagree": 8, "too_close_to_tell": 1}}, "HSE06-D3(BJ) against r²SCAN+rVV10": {"on_each_member's_sign": {"agree": 5, "disagree": 0}, "on_each_pair's_order": {"agree": 9, "disagree": 0, "too_close_to_tell": 1}, "mean_difference": 0.0, "mean_absolute_difference_as_percent_of_the_mean_size": 3.6, "mean_absolute_difference_in_changes_between_members_as_percent_of_their_mean_size": 27.0}, "rev-vdW-DF2 against r²SCAN+rVV10": {"on_each_member's_sign": {"agree": 5, "disagree": 0}, "on_each_pair's_order": {"agree": 6, "disagree": 1, "too_close_to_tell": 3}, "mean_difference": -0.076, "mean_absolute_difference_as_percent_of_the_mean_size": 12.5, "mean_absolute_difference_in_changes_between_members_as_percent_of_their_mean_size": 86.0}, "ωB97M-V against r²SCAN+rVV10": {"on_each_member's_sign": {"agree": 5, "disagree": 0}, "on_each_pair's_order": {"agree": 8, "disagree": 0, "too_close_to_tell": 2}, "mean_difference": 0.032, "mean_absolute_difference_as_percent_of_the_mean_size": 3.2, "mean_absolute_difference_in_changes_between_members_as_percent_of_their_mean_size": 8.0}, "RPBE against r²SCAN+rVV10": {"on_each_member's_sign": {"agree": 5, "disagree": 0}, "on_each_pair's_order": {"agree": 2, "disagree": 7, "too_close_to_tell": 1}, "mean_difference": 0.45, "mean_absolute_difference_as_percent_of_the_mean_size": 47.8, "mean_absolute_difference_in_changes_between_members_as_percent_of_their_mean_size": 289.0}}}, {"quantity": "the saddle's energy from the gas, in eV", "methods_and_checks": ["A model of a step in thermal atomic layer etching. Materials and reagents are varied systematically, so this pair needn't be a known or workable etch. A star marks what is bound to the surface. Each gas is the one written molecule, though some would condense or form dimers, as those of Al and Ga do strongly. Plane-wave PAW DFT on slabs in the DFT code, with no zero-point terms. A learned potential proposed the structures, r²SCAN+rVV10 converged them, and any other method is a single point on those. This sort missed our check against the temperatures at which chlorosilanes begin to exchange Cl for F on fluoride powders, which tests only an order. Over 14 cases, the path's highest point over the free reagent in r²SCAN+rVV10 put 16 of 22 like pairs (73%) in the measured order, where the mark was 75% and chance gives 50%. No other reagent or sort of surface was tested. Si(CH₃)₄, which doesn't react, lay above SiCl₄ on 5 of the 5 fluorides that have both values, where the mark was 5 of 6. No single step's measured barrier was found. RPBE has no dispersion term, so can put a state that dispersion binds, as it does a large adsorbed molecule, far too high. The methods' agreement is therefore also counted without it. A search with twice the effort and another seed led DFT to a highest saddle or a product over 0.1 eV lower in 8 of 28 repeated cases (by up to 1.19 eV), and to another sort of outcome in 3. On bare oxides alone, it found a lower one in 4 of 7. "], "members": [{"member": "SiCl(CH₃)₃", "note": "F* + SiCl(CH₃)₃ → Cl* + SiF(CH₃)₃. Si goes to a terminal F of the same Zr atom. Its own record lists a doubt.", "r²SCAN+rVV10": -0.05, "HSE06-D3(BJ)": 0.01, "rev-vdW-DF2": 0.12, "RPBE": 1.18, "ωB97M-V": -0.06}, {"member": "SiCl₂(CH₃)₂", "note": "F* + SiCl₂(CH₃)₂ → Cl* + SiFCl(CH₃)₂. Si goes to a terminal F that isn't bonded to that Zr atom. Its own record lists a doubt.", "r²SCAN+rVV10": 0.05, "HSE06-D3(BJ)": 0.12, "rev-vdW-DF2": 0.28, "RPBE": 1.57, "ωB97M-V": 0.04}, {"member": "SiCl₃(CH₃)", "note": "F* + SiCl₃(CH₃) → Cl* + SiFCl₂(CH₃). Si goes to a terminal F of the same Zr atom.", "r²SCAN+rVV10": 0.16, "HSE06-D3(BJ)": 0.2, "rev-vdW-DF2": 0.32, "RPBE": 1.38, "ωB97M-V": 0.17}, {"member": "SiCl₄", "note": "F* + SiCl₄ → Cl* + SiFCl₃. Si goes to a terminal F that isn't bonded to that Zr atom. Its own record lists a doubt.", "r²SCAN+rVV10": 0.28, "HSE06-D3(BJ)": 0.33, "rev-vdW-DF2": 0.55, "RPBE": 1.84, "ωB97M-V": 0.29}, {"member": "SiFCl₃", "note": "F* + SiFCl₃ → Cl* + SiF₂Cl₂. Si goes to a terminal F that isn't bonded to that Zr atom. Its own record lists a doubt.", "r²SCAN+rVV10": 0.17, "HSE06-D3(BJ)": 0.26, "rev-vdW-DF2": 0.48, "RPBE": 1.71, "ωB97M-V": 0.19}, {"member": "SiHCl(CH₃)₂", "note": "F* + SiHCl(CH₃)₂ → Cl* + SiHF(CH₃)₂. Si goes to a terminal F of the same Zr atom.", "r²SCAN+rVV10": -0.07, "HSE06-D3(BJ)": -0.02, "rev-vdW-DF2": 0.1, "RPBE": 1.1, "ωB97M-V": -0.07}], "agreement": {"margin": 0.03, "all methods but RPBE": {"on_each_member's_sign": {"agree": 4, "disagree": 2}, "on_each_pair's_order": {"agree": 13, "disagree": 0, "too_close_to_tell": 2}}, "all methods": {"on_each_member's_sign": {"agree": 4, "disagree": 2}, "on_each_pair's_order": {"agree": 12, "disagree": 1, "too_close_to_tell": 2}}, "HSE06-D3(BJ) against r²SCAN+rVV10": {"on_each_member's_sign": {"agree": 4, "disagree": 0, "too_close_to_tell": 2}, "on_each_pair's_order": {"agree": 13, "disagree": 0, "too_close_to_tell": 2}, "mean_difference": 0.06, "mean_absolute_difference_as_percent_of_the_mean_size": 46.2, "mean_absolute_difference_in_changes_between_members_as_percent_of_their_mean_size": 12.7}, "rev-vdW-DF2 against r²SCAN+rVV10": {"on_each_member's_sign": {"agree": 4, "disagree": 2}, "on_each_pair's_order": {"agree": 13, "disagree": 0, "too_close_to_tell": 2}, "mean_difference": 0.218, "mean_absolute_difference_as_percent_of_the_mean_size": 167.9, "mean_absolute_difference_in_changes_between_members_as_percent_of_their_mean_size": 44.0}, "ωB97M-V against r²SCAN+rVV10": {"on_each_member's_sign": {"agree": 6, "disagree": 0}, "on_each_pair's_order": {"agree": 13, "disagree": 0, "too_close_to_tell": 2}, "mean_difference": 0.00333, "mean_absolute_difference_as_percent_of_the_mean_size": 7.7, "mean_absolute_difference_in_changes_between_members_as_percent_of_their_mean_size": 8.7}, "RPBE against r²SCAN+rVV10": {"on_each_member's_sign": {"agree": 4, "disagree": 2}, "on_each_pair's_order": {"agree": 12, "disagree": 1, "too_close_to_tell": 2}, "mean_difference": 1.37, "mean_absolute_difference_as_percent_of_the_mean_size": 1056.4, "mean_absolute_difference_in_changes_between_members_as_percent_of_their_mean_size": 127.0}}}, {"quantity": "the adsorption energy, in eV", "methods_and_checks": ["A model of a step in thermal atomic layer etching. Materials and reagents are varied systematically, so this pair needn't be a known or workable etch. A star marks what is bound to the surface. Each gas is the one written molecule, though some would condense or form dimers, as those of Al and Ga do strongly. Plane-wave PAW DFT on slabs in the DFT code, with no zero-point terms. A learned potential proposed the structures, r²SCAN+rVV10 converged them, and any other method is a single point on those. This sort missed our check against the temperatures at which chlorosilanes begin to exchange Cl for F on fluoride powders, which tests only an order. Over 14 cases, the path's highest point over the free reagent in r²SCAN+rVV10 put 16 of 22 like pairs (73%) in the measured order, where the mark was 75% and chance gives 50%. No other reagent or sort of surface was tested. Si(CH₃)₄, which doesn't react, lay above SiCl₄ on 5 of the 5 fluorides that have both values, where the mark was 5 of 6. No single step's measured barrier was found. RPBE has no dispersion term, so can put a state that dispersion binds, as it does a large adsorbed molecule, far too high. The methods' agreement is therefore also counted without it. A search with twice the effort and another seed led DFT to a highest saddle or a product over 0.1 eV lower in 8 of 28 repeated cases (by up to 1.19 eV), and to another sort of outcome in 3. On bare oxides alone, it found a lower one in 4 of 7. "], "members": [{"member": "SiCl(CH₃)₃", "note": "F* + SiCl(CH₃)₃ → Cl* + SiF(CH₃)₃. Its own record lists a doubt.", "r²SCAN+rVV10": -1.05, "HSE06-D3(BJ)": -1.01, "rev-vdW-DF2": -0.82, "RPBE": 0.28, "ωB97M-V": -1.08}, {"member": "SiCl₂(CH₃)₂", "note": "F* + SiCl₂(CH₃)₂ → Cl* + SiFCl(CH₃)₂. Its own record lists a doubt.", "r²SCAN+rVV10": -0.89, "HSE06-D3(BJ)": -0.85, "rev-vdW-DF2": -0.67, "RPBE": 0.42, "ωB97M-V": -0.91}, {"member": "SiCl₃(CH₃)", "note": "F* + SiCl₃(CH₃) → Cl* + SiFCl₂(CH₃).", "r²SCAN+rVV10": -0.71, "HSE06-D3(BJ)": -0.69, "rev-vdW-DF2": -0.49, "RPBE": 0.56, "ωB97M-V": -0.73}, {"member": "SiCl₄", "note": "F* + SiCl₄ → Cl* + SiFCl₃. Its own record lists a doubt.", "r²SCAN+rVV10": -0.56, "HSE06-D3(BJ)": -0.55, "rev-vdW-DF2": -0.35, "RPBE": 0.68, "ωB97M-V": -0.57}, {"member": "SiFCl₃", "note": "F* + SiFCl₃ → Cl* + SiF₂Cl₂. Its own record lists a doubt.", "r²SCAN+rVV10": -0.74, "HSE06-D3(BJ)": -0.7, "rev-vdW-DF2": -0.5, "RPBE": 0.43, "ωB97M-V": -0.74}, {"member": "SiHCl(CH₃)₂", "note": "F* + SiHCl(CH₃)₂ → Cl* + SiHF(CH₃)₂.", "r²SCAN+rVV10": -0.94, "HSE06-D3(BJ)": -0.9, "rev-vdW-DF2": -0.73, "RPBE": 0.31, "ωB97M-V": -0.97}], "agreement": {"margin": 0.03, "all methods but RPBE": {"on_each_member's_sign": {"agree": 6, "disagree": 0}, "on_each_pair's_order": {"agree": 14, "disagree": 0, "too_close_to_tell": 1}}, "all methods": {"on_each_member's_sign": {"agree": 0, "disagree": 6}, "on_each_pair's_order": {"agree": 12, "disagree": 0, "too_close_to_tell": 3}}, "HSE06-D3(BJ) against r²SCAN+rVV10": {"on_each_member's_sign": {"agree": 6, "disagree": 0}, "on_each_pair's_order": {"agree": 14, "disagree": 0, "too_close_to_tell": 1}, "mean_difference": 0.0317, "mean_absolute_difference_as_percent_of_the_mean_size": 3.9, "mean_absolute_difference_in_changes_between_members_as_percent_of_their_mean_size": 6.4}, "rev-vdW-DF2 against r²SCAN+rVV10": {"on_each_member's_sign": {"agree": 6, "disagree": 0}, "on_each_pair's_order": {"agree": 14, "disagree": 0, "too_close_to_tell": 1}, "mean_difference": 0.222, "mean_absolute_difference_as_percent_of_the_mean_size": 27.2, "mean_absolute_difference_in_changes_between_members_as_percent_of_their_mean_size": 6.4}, "ωB97M-V against r²SCAN+rVV10": {"on_each_member's_sign": {"agree": 6, "disagree": 0}, "on_each_pair's_order": {"agree": 14, "disagree": 0, "too_close_to_tell": 1}, "mean_difference": -0.0183, "mean_absolute_difference_as_percent_of_the_mean_size": 2.2, "mean_absolute_difference_in_changes_between_members_as_percent_of_their_mean_size": 6.4}, "RPBE against r²SCAN+rVV10": {"on_each_member's_sign": {"agree": 0, "disagree": 6}, "on_each_pair's_order": {"agree": 12, "disagree": 0, "too_close_to_tell": 3}, "mean_difference": 1.26, "mean_absolute_difference_as_percent_of_the_mean_size": 154.8, "mean_absolute_difference_in_changes_between_members_as_percent_of_their_mean_size": 31.3}}}, {"quantity": "the reaction energy, in eV", "methods_and_checks": ["A model of a step in thermal atomic layer etching. Materials and reagents are varied systematically, so this pair needn't be a known or workable etch. A star marks what is bound to the surface. Each gas is the one written molecule, though some would condense or form dimers, as those of Al and Ga do strongly. Plane-wave PAW DFT on slabs in the DFT code, with no zero-point terms. A learned potential proposed the structures, r²SCAN+rVV10 converged them, and any other method is a single point on those. This sort missed our check against the temperatures at which chlorosilanes begin to exchange Cl for F on fluoride powders, which tests only an order. Over 14 cases, the path's highest point over the free reagent in r²SCAN+rVV10 put 16 of 22 like pairs (73%) in the measured order, where the mark was 75% and chance gives 50%. No other reagent or sort of surface was tested. Si(CH₃)₄, which doesn't react, lay above SiCl₄ on 5 of the 5 fluorides that have both values, where the mark was 5 of 6. No single step's measured barrier was found. RPBE has no dispersion term, so can put a state that dispersion binds, as it does a large adsorbed molecule, far too high. The methods' agreement is therefore also counted without it. A search with twice the effort and another seed led DFT to a highest saddle or a product over 0.1 eV lower in 8 of 28 repeated cases (by up to 1.19 eV), and to another sort of outcome in 3. On bare oxides alone, it found a lower one in 4 of 7. "], "members": [{"member": "SiCl(CH₃)₃", "note": "F* + SiCl(CH₃)₃ → Cl* + SiF(CH₃)₃. Its own record lists a doubt.", "r²SCAN+rVV10": -0.14, "HSE06-D3(BJ)": -0.12, "rev-vdW-DF2": -0.08, "RPBE": 0.05, "ωB97M-V": -0.11}, {"member": "SiCl₂(CH₃)₂", "note": "F* + SiCl₂(CH₃)₂ → Cl* + SiFCl(CH₃)₂. The surface after is in the lowest form that was found with the ligand on that atom, and not the path's own. Its own record lists a doubt.", "r²SCAN+rVV10": -0.22, "rev-vdW-DF2": -0.15, "RPBE": -0.03, "HSE06-D3(BJ)": -0.2, "ωB97M-V": -0.18}, {"member": "SiCl₃(CH₃)", "note": "F* + SiCl₃(CH₃) → Cl* + SiFCl₂(CH₃).", "r²SCAN+rVV10": -0.27, "HSE06-D3(BJ)": -0.24, "rev-vdW-DF2": -0.19, "RPBE": -0.07, "ωB97M-V": -0.23}, {"member": "SiCl₄", "note": "F* + SiCl₄ → Cl* + SiFCl₃. The surface after is in the lowest form that was found with the ligand on that atom, and not the path's own. Its own record lists a doubt.", "r²SCAN+rVV10": -0.29, "rev-vdW-DF2": -0.21, "RPBE": -0.08, "HSE06-D3(BJ)": -0.26, "ωB97M-V": -0.25}, {"member": "SiFCl₃", "note": "F* + SiFCl₃ → Cl* + SiF₂Cl₂. The surface after is in the lowest form that was found with the ligand on that atom, and not the path's own. Its own record lists a doubt.", "r²SCAN+rVV10": -0.3, "rev-vdW-DF2": -0.22, "RPBE": -0.09, "HSE06-D3(BJ)": -0.28, "ωB97M-V": -0.26}, {"member": "SiHCl(CH₃)₂", "note": "F* + SiHCl(CH₃)₂ → Cl* + SiHF(CH₃)₂.", "r²SCAN+rVV10": -0.14, "HSE06-D3(BJ)": -0.12, "rev-vdW-DF2": -0.08, "RPBE": 0.06, "ωB97M-V": -0.11}], "agreement": {"margin": 0.03, "all methods but RPBE": {"on_each_member's_sign": {"agree": 6, "disagree": 0}, "on_each_pair's_order": {"agree": 11, "disagree": 0, "too_close_to_tell": 4}}, "all methods": {"on_each_member's_sign": {"agree": 3, "disagree": 2, "too_close_to_tell": 1}, "on_each_pair's_order": {"agree": 11, "disagree": 0, "too_close_to_tell": 4}}, "HSE06-D3(BJ) against r²SCAN+rVV10": {"on_each_member's_sign": {"agree": 6, "disagree": 0}, "on_each_pair's_order": {"agree": 11, "disagree": 0, "too_close_to_tell": 4}, "mean_difference": 0.0233, "mean_absolute_difference_as_percent_of_the_mean_size": 10.3, "mean_absolute_difference_in_changes_between_members_as_percent_of_their_mean_size": 6.2}, "rev-vdW-DF2 against r²SCAN+rVV10": {"on_each_member's_sign": {"agree": 6, "disagree": 0}, "on_each_pair's_order": {"agree": 11, "disagree": 0, "too_close_to_tell": 4}, "mean_difference": 0.0717, "mean_absolute_difference_as_percent_of_the_mean_size": 31.6, "mean_absolute_difference_in_changes_between_members_as_percent_of_their_mean_size": 13.1}, "ωB97M-V against r²SCAN+rVV10": {"on_each_member's_sign": {"agree": 6, "disagree": 0}, "on_each_pair's_order": {"agree": 11, "disagree": 0, "too_close_to_tell": 4}, "mean_difference": 0.0367, "mean_absolute_difference_as_percent_of_the_mean_size": 16.2, "mean_absolute_difference_in_changes_between_members_as_percent_of_their_mean_size": 6.2}, "RPBE against r²SCAN+rVV10": {"on_each_member's_sign": {"agree": 3, "disagree": 2, "too_close_to_tell": 1}, "on_each_pair's_order": {"agree": 11, "disagree": 0, "too_close_to_tell": 4}, "mean_difference": 0.2, "mean_absolute_difference_as_percent_of_the_mean_size": 88.2, "mean_absolute_difference_in_changes_between_members_as_percent_of_their_mean_size": 12.3}}}]}